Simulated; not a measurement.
{"formula": "RbNaVTe3", "space_group": "Cmcm", "property": "Bader charges", "method": {"name": "r²SCAN+rVV10, with Bader's analysis of the density", "program": "our DFT code", "known_error": "In our tests on over 100 crystals, our DFT code's and VASP's mean charges of an element differed by 0.01 e in the median, and by about 0.3 e at most, in perchlorates, where our DFT code's match a calculation with all the electrons."}, "notes": ["A Bader charge is not an oxidation state: in a salt it's usually smaller, and in an alloy it also counts how the atoms share the space.", "Our own script averages the atoms' charges, and gives any maximum of the density on a bond between two like atoms of a non-metal or metalloid to those atoms.", "The values leave out spin–orbit coupling.", "The remaining notes are on the crystal's structure and ground state.", "Without a U, the gap in r²SCAN+rVV10 of a compound with moments on an open d shell can be several times too narrow.", "r²SCAN+rVV10 can choose the wrong magnetic order, or give one to a crystal that really has none."], "caution": "The crystal's structure or ground state is in some doubt; see the notes after the results.", "values": {"mean_charges_e": {"Rb": 0.83, "Na": 0.83, "V": 1.21, "Te": -0.96}, "mean_basin_volumes_Å3": {"Rb": 32.8, "Na": 10.2, "V": 12.5, "Te": 53.2}}, "structure": {"cell": {"a": 8.028, "b": 14.501, "c": 7.496}, "sites": [["Rb", "4c", 0, 0.2178, 0.25], ["Na", "4c", 0, 0.5618, 0.25], ["V", "4c", 0, 0.9402, 0.25], ["Te", "4c", 0, 0.7686, 0.25], ["Te", "8e", 0.216, 0, 0]], "relaxed_in": "r²SCAN+rVV10", "starting_structure": "a calculated one from the Alexandria database"}, "ground_state": {"method": "r²SCAN+rVV10", "program": "our DFT code", "energy_above_hull_meV_per_atom": 101, "magnetic_order": "antiferromagnetic"}, "notes_on_the_results": {"notes": ["The remaining notes are on the crystal's structure and ground state.", "The ground state's band edges weren't searched for again with spin–orbit coupling, so its gap with that may be too wide."]}, "run_times": {"this_property": ["Our DFT code, r²SCAN+rVV10 single point with Bader charges (24 atoms, 72 k-points, spin-polarised): 1.8 min on 16 vCPUs (Intel Xeon)."]}}